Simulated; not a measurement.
{"formula": "Tl5Br2F3", "space_group": "C2/m", "property": "relaxed structure and formation energy", "method": {"name": "r²SCAN+rVV10", "program": "our DFT code"}, "notes": ["The values with spin–orbit coupling rest on a further run, with no atom moved. All the others leave it out. In our tests on six compounds, our DFT code and VASP differed by 0.01 eV per atom on average in the coupling's effect on the formation energy.", "The hull is built from a list of measured and predicted phases of these elements, in the same method. Most of those were relaxed by a learned potential and then loosely by DFT, which in a few left the potential's cell as it was.", "Without spin–orbit coupling, which lowers free atoms of Tl, Pb, Bi and Po, the cohesive energy is too high.", "A label such as Tl1 counts that element's sites, in the structure's order.", "The formation energy is relative to hcp Tl, solid Br₂ and F₂ molecules.", "Without spin–orbit coupling, the gap in r²SCAN+rVV10 of a halide of Tl or Pb is typically about 10% too narrow.", "With spin–orbit coupling a gap in r²SCAN+rVV10 is usually too narrow, so it needn't be nearer the real one than the gap without."], "caution": "Some of these results are doubtful; see the notes after them.", "structure": {"cell": {"a": 12.03, "b": 4.873, "c": 8.869, "beta": 99.48}, "sites": [["Tl", "2a", 0, 0, 0], ["Tl", "4i", 0.1368, 0, 0.4446], ["Tl", "4i", 0.381, 0, 0.239], ["Br", "4i", 0.3496, 0, 0.8217], ["F", "2d", 0, 0.5, 0.5], ["F", "4i", 0.0478, 0, 0.7016]], "relaxed_in": "r²SCAN+rVV10", "before_relaxation": {"source": "a calculated one from the Alexandria database", "space_group": "C2/m", "cell": {"a": 15.238, "b": 4.4, "c": 10.363, "beta": 117.19}, "sites": [["Tl", "2a", 0, 0, 0], ["Tl", "4i", 0.101, 0, 0.4268], ["Tl", "4i", 0.3507, 0, 0.2313], ["Br", "4i", 0.3392, 0, 0.7596], ["F", "2d", 0, 0.5, 0.5], ["F", "4i", 0.0657, 0, 0.7929]]}}, "values": {"formation_energy_eV_per_atom": -1.473, "energy_above_hull_meV_per_atom": 42, "cohesive_energy_eV_per_atom": 3.21, "band_gap_eV": 2.63, "gap_is_direct": false, "least_direct_gap_eV": 2.71, "density_g_per_cm3": 8.02, "volume_Å3_per_atom": 25.64, "magnetic_order": "none", "formation_energy_with_spin_orbit_eV_per_atom": -1.387, "band_gap_with_spin_orbit_eV": 2.43, "least_direct_gap_with_spin_orbit_eV": 2.51, "dimensions_of_bonding": 3, "is_polar": false, "nearest_neighbours_Å": {"Tl–F": 2.38, "Tl–Br": 3.28}, "neighbours": {"Tl1": "2 F at 2.80 Å (180° apart) and 4 Br at 3.28 Å", "Tl2": "2 F at 2.38 and 2.67 Å (90° apart), 3 Br (2 at 3.42 and 1 at 3.86 Å) and 6 Tl at 3.59 to 3.75 Å [2 more F at 3.03 Å]", "Tl3": "3 F (1 at 2.51 and 2 at 2.61 Å), 4 Br (1 at 3.37 and 3 at 3.66 Å) and 5 Tl (2 at 3.67, 1 at 3.70 and 2 at 3.75 Å)", "Br": "9 Tl at 3.28 to 3.86 Å", "F1": "2 Tl at 2.51 Å (180° apart)", "F2": "5 Tl at 2.38 to 2.80 Å"}, "lowest_mixture_of_other_formulas": [{"formula": "TlF", "space_group": "Pbcm", "share_of_atoms": 0.6, "formation_energy_eV_per_atom": -1.889, "structure_is_from": "the Materials Project"}, {"formula": "TlBr", "space_group": "Pm-3m", "share_of_atoms": 0.4, "formation_energy_eV_per_atom": -0.954, "structure_is_from": "the Materials Project"}], "energy_above_that_mixture_meV_per_atom": 42}, "notes_on_the_results": {"notes": ["DFT reaches this structure both by itself and after a learned potential has taken the relaxation's first steps. No distortion of lower symmetry was looked for, except any that an order of spins or orbitals brings, so the crystal may be unstable against one.", "The crystal's relaxation moved far from the starting structure.", "Through its 4 Br and 2 F, Tl1 shares faces with 6 Tl, edges with 4 Tl, and corners with 14 Tl (Tl–F/Br–Tl 131 to 168°). Through its 3 Br and 2 F, Tl2 shares a face with 1 Tl, edges with 8 Tl, and corners with 13 Tl (Tl–Br/F–Tl 91 to 168°). Through its 4 Br and 3 F, Tl3 shares faces with 2 Tl, edges with 11 Tl, and corners with 13 Tl.", "No moments survive from a start with parallel spins.", "The band gap is indirect, from a point near k = (0, 0.49, 0.5) to a point near k = (0.95, 0.33, −0.49). At their nearest, the two edges' k-points lie 0.24 Å⁻¹ apart. The least direct gap lies at a point near k = (0, 0.49, 0.5). Here k is in the reciprocal axes of the conventional cell."], "on_the_method": {"known_error": "On compounds with a large volume per atom in our tests, it missed measured formation enthalpies by 0.06 eV per atom and volumes by 1.7% on average. Its competing phases and elements may have used any of our builds. Put on one zero, their energies agreed within 0.13 meV per atom in nine of ten, but about one magnetic run in fifty ended in another state."}}, "run_times": {"relaxation_and_ground_state": ["The learned potential PET-MAD, first guess at the structure, which DFT may not use (10 atoms): 11 s on 4 vCPUs (AMD EPYC).", "Our DFT code, r²SCAN+rVV10 single point, 3 runs (10 atoms): from 6 s (30 k-points) to 15 s (36 k-points, spin-polarised) on 4 vCPUs (Intel Xeon), summing to 34 s.", "Our DFT code, r²SCAN+rVV10 relaxation, 3 runs (10 atoms): from 4 s (50 k-points, 3 steps) to 14 s (36 k-points, 13 steps) on 16 vCPUs, summing to 23 s.", "Our DFT code, r²SCAN+rVV10 relaxation, 2 runs (10 atoms): 10 s (30 k-points, 3 steps) and 29 s (24 k-points, 12 steps) on 4 vCPUs (Intel Xeon).", "Our DFT code, r²SCAN+rVV10 single point with band energies, 3 runs (10 atoms, 50 k-points): from 5 s (bands at 87 k-points) to 9 s (bands at 45 k-points) on 16 vCPUs, summing to 23 s.", "Our DFT code, r²SCAN+rVV10+SOC single point with band energies, 2 runs (10 atoms, 30 k-points): 8 s (bands at 12 k-points) and 8 s (with a search for the band edges over many further k-points) on 16 vCPUs (Intel Xeon).", "Together these used 22 vCPU-minutes."]}}